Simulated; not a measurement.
{"formula": "LaF3", "space_group": "P6_3/mmc", "property": "spin–orbit splittings at the band edges", "method": {"name": "r²SCAN with spin–orbit coupling", "program": "dft", "known_error": "In our tests on 11 semiconductors with no atom heavier than tellurium, r²SCAN's split-off energies were typically 5% under the measured ones (in Carrier and Wei, arXiv:cond-mat/0403409), while its gaps are usually too narrow, and its spin splittings have had only one test against measurement (Sakano et al., arXiv:1205.3005)."}, "notes": ["The bands, and so the gap, were made self-consistent with spin–orbit coupling, with no atom moved.", "The crystal has an inversion, which with time reversal keeps every level twofold, so no band's spins are split.", "The remaining notes are on the crystal's structure and ground state.", "A real form can lie above another if it is made at high pressure or temperature. DFT can also misrank two forms, as r²SCAN puts rutile above anatase, and hcp Co above bcc.", "The gap of a halide in r²SCAN is typically 25 to 35% too narrow, by our tests."], "caution": "Some of these results are doubtful; see the notes after them.", "structure": {"cell": {"a": 4.159, "c": 7.341}, "sites": [["La", "2c", "1/3", "2/3", 0.25], ["F", "2b", 0, 0, 0.25], ["F", "4f", "1/3", "2/3", 0.58]], "relaxed_in": "r²SCAN", "starting_structure": "a calculated one from the Materials Project"}, "values": {"r²SCAN_gap_without_the_coupling_eV": 6.76, "r²SCAN_gap_with_the_coupling_eV": 6.67, "valence_top_at": "Γ", "conduction_bottom_at": "K", "valence_spin_splitting_meV": 0, "valence_spin_splitting_coefficient_α_eV_Å": 0, "conduction_spin_splitting_meV": 0, "conduction_spin_splitting_coefficient_α_eV_Å": 0}, "measured": ["Measured on LaF3 (P-3c1): band gap 10.0 eV (approximate value).", "Measured on LaF3 (P-3c1): band gap 11.2 eV (at an unstated temperature).", "Measured on LaF3 (P-3c1): optical gap 10.1 eV (295 K, synchrotron VUV absorption edge)."], "ground_state": {"method": "r²SCAN", "program": "dft", "energy_above_hull_meV_per_atom": 19, "magnetic_order": "none"}, "notes_on_the_results": {"notes": ["Without the coupling, the conduction edge at K has three levels within 54 meV. With it, the second pair of levels there lies 66 meV higher than the first, and the third 113 meV higher. The closest fit to one threefold level has a split-off energy of 80 meV. That doesn't count as a value, since they may be unrelated f levels of La.", "Without the coupling, the valence edge isn't a threefold level that lies clear of the other bands, so it gets no split-off energy.", "The remaining notes are on the crystal's structure and ground state.", "The crystal lies 19 meV per atom above another structure of this formula, a measured one (COD 9017319) in space group P-3c1."]}, "run_times": {"this_property": ["r²SCAN+SOC single point with band energies (8 atoms, 108 k-points, with a search for the band edges over many further k-points): 5 s on 16 vCPUs (AMD EPYC)."]}}